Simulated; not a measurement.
{"property": "XPS core-level shifts at a defect", "host": "crystalline InGaZnO₄, with Ga and Zn ordered in rows", "formula": "InGaZnO4", "space_group": "P2/m", "defect": "a vacancy of Ga", "symbol": "v_Ga(-3)", "charge": -3, "series": ["Core-level shifts of the host's atoms around native defects in crystalline InGaZnO₄, with Ga and Zn ordered in rows"], "method": "Every value is calculated by DFT, and not measured, in the plane-wave PAW program VASP 6.6.1. The cell has 168 sites, on a lattice from r²SCAN in our DFT code, with one mean-value k-point, a cutoff of 410 eV, a finer grid for the density than usual and the PAW files Ga_d_GW, In_d, O and Zn. The start is the lowest state of this charge in an earlier search of many sites, shapes and spins, in r²SCAN and HSE06. Its relaxation is in the meta-GGA r²SCAN, as a closed shell. That state's bonds, charges and core levels are used to choose at most three atoms, within 5.5 Å of the defect. On that structure, r²SCAN, the screened hybrid HSE06 and the GGA PBEsol give each one's binding energy as the difference of two total energies (ΔSCF), without and with a whole core hole. Its electron leaves the cell, the valence electrons relax, and the atoms and the other core electrons are held. The hole has no spin, and there is no spin–orbit coupling. Such an energy holds a constant of the PAW file, so only its shift is given, from a reference in the same supercell. Our own code aligns each cell with the perfect one by its far atoms' core levels, and takes out the potential of a charged defect's images, as Kumagai and Oba's point charges (Phys. Rev. B 89, 195205) in the crystal's calculated static permittivity. Bader charges are from critic2, with the smooth valence density summed in the whole density's basins, so they can differ from all-electron ones. The warm-ups start from neutral atoms' density, which in a charged cell draws a harmless warning from VASP's mixer (BRMIX).", "definitions": "A positive shift is to a higher binding energy. It's that between two peaks of one sample, with one Fermi level, in the limit of few defects. A defect that moves the Fermi level also moves all the peaks together, which isn't counted. A charged defect's own potential is counted, with no screening by free carriers or by a nearby defect of the other sign. The initial-state part is from the Kohn–Sham core level in the ground state, and the screening part is the rest, which is negative where the electrons screen the hole better than at the reference. The final state is the one that an SCF with a closed shell reached, and there are no satellites, widths or intensities. Few atoms lie beside a dilute defect, so a shift doesn't show that its peak could be seen. A small v is a vacancy.", "lab_check": "This method missed its lab check, whose mark was a mean miss of 25%. On 36 shifts of a host's atom with one or two known bonds changed, r²SCAN's mean miss was 0.63 eV, or 56% of the measured shifts' mean size (59% in HSE06 and 52% in PBEsol). Of the 34 that were measured at 0.3 eV or more, it gave 33 the right sign and 1 almost no shift, but it gave the smaller shift of Si–H in silicon the wrong sign. All are lines of O, C, Si, Ge or As, so no metal's line was checked, and none was measured at a lone defect in a bulk crystal. They are of the same bond at a surface, at an interface or in a film, where its strain, screening and charge differ. Our shift was too large in 13 of the 14 where our defect was charged (mostly O–H), and too small in 15 of the 22 where it was neutral. On 6 shifts between two forms of a guest, mostly in heavily doped or implanted samples, r²SCAN's mean miss was 2.55 eV (89%), with every sign right. Most of that miss is from two shifts in SiO₂ between forms of opposite charge, which it made about 2.5 times too large.", "known_error": "In our tests in r²SCAN, a cell about twice as large moved 35 shifts at 16 charged defects by a mean 0.02 eV (1.5% of their mean size) and at most 0.08, and 12 shifts at 6 neutral ones by a mean 0.04 eV (6%) and at most 0.15, at a deep defect in silicon. A cutoff of 600 eV with harder PAW files for the light elements moved 20 shifts by a mean 0.01 eV (0.7%). Like atoms' core levels in the perfect cells differ by up to 0.04 eV, and mostly by under 0.01, so a shift of under 0.1 eV means little. Searching 61 defects again, with three times the random moves, found a lower state at 7 of their 183 stable charges (4%).", "lines": [{"line": "O 1s", "atom": "O3", "which": "the O whose bonds the defect changes most, or one of several such, which is on or near a site of its own, 2.2 Å from the nearest part of the defect", "neighbours_in_r²SCAN": "1 Ga at 1.80 Å and 2 Zn at 1.89 to 1.99 Å", "Bader_charge_in_r²SCAN_e": -1.27, "against": "the line of O on the same kind of site in the perfect crystal", "shift_eV": {"r²SCAN": -2.08, "HSE06": -2.16, "PBEsol": -1.98}, "shift_from_the_mean_line_of_all_its_sites_eV": {"r²SCAN": -1.82, "HSE06": -1.89, "PBEsol": -1.72}, "agreement_between_methods": "The three methods agree on the sign. They span 0.18 eV, or 9% of their mean size.", "parts_in_r²SCAN_eV": {"initial_state": -2.12, "screening": 0.04}, "alignment_and_images_included_in_r²SCAN_eV": -0.91, "reference_sites_in_r²SCAN": [{"share": 0.25, "neighbours": "2 Ga at 1.88 to 2.15 Å and 2 Zn at 1.97 to 1.98 Å", "Bader_charge_e": -1.3, "shift_from_the_mean_eV": 0.07}, {"is_this_atom's": true, "share": 0.25, "neighbours": "2 Ga at 1.89 to 1.90 Å and 2 Zn at 1.99 to 2.34 Å", "Bader_charge_e": -1.3, "shift_from_the_mean_eV": 0.27}, {"share": 0.25, "neighbours": "1 Zn at 1.98 Å and 3 In at 2.15 to 2.17 Å", "Bader_charge_e": -1.28, "shift_from_the_mean_eV": -0.24}, {"share": 0.25, "neighbours": "1 Ga at 1.94 Å and 3 In at 2.21 to 2.23 Å", "Bader_charge_e": -1.3, "shift_from_the_mean_eV": -0.1}]}, {"line": "Ga 2p", "atom": "Ga7", "which": "of the Ga at and around the defect, the one with the largest initial-state shift, which is on or near a site of its own, 3.0 Å from the nearest part of the defect", "neighbours_in_r²SCAN": "5 O at 1.86 to 2.02 Å", "Bader_charge_in_r²SCAN_e": 1.93, "against": "the line of Ga in the perfect crystal", "shift_eV": {"r²SCAN": -1.42, "HSE06": -1.46, "PBEsol": -1.35}, "agreement_between_methods": "The three methods agree on the sign. They span 0.11 eV, or 8% of their mean size.", "parts_in_r²SCAN_eV": {"initial_state": -1.42, "screening": 0.0}, "alignment_and_images_included_in_r²SCAN_eV": -0.9, "reference_sites_in_r²SCAN": [{"neighbours": "5 O at 1.88 to 2.15 Å", "Bader_charge_e": 1.93}]}, {"line": "Zn 2p", "atom": "Zn8", "which": "of the Zn at and around the defect, the one with the largest initial-state shift, which is on or near a site of its own, 3.0 Å from the nearest part of the defect", "neighbours_in_r²SCAN": "5 O at 1.96 to 2.09 Å", "Bader_charge_in_r²SCAN_e": 1.34, "against": "the line of Zn in the perfect crystal", "shift_eV": {"r²SCAN": -1.33, "HSE06": -1.37, "PBEsol": -1.27}, "agreement_between_methods": "The three methods agree on the sign. They span 0.10 eV, or 8% of their mean size.", "parts_in_r²SCAN_eV": {"initial_state": -1.34, "screening": 0.01}, "alignment_and_images_included_in_r²SCAN_eV": -0.9, "reference_sites_in_r²SCAN": [{"neighbours": "5 O at 1.97 to 2.34 Å", "Bader_charge_e": 1.33}]}], "structure_in_r²SCAN": {"shape": "A 5-fold site of Ga is empty. Of the host's other atoms, these have drawn together: In–O from 3.38 to 2.41 Å.", "largest_force_eV_per_Å": 0.05, "triplet_above_the_closed_shell_at_this_structure_and_k_point_eV": 2.37, "nearest_and_most_shifted_atoms": {"columns": "atom, x, y and z (Å from the defect's middle), Bader charge (e), and initial-state shift (eV; Ga 2p, In 3d, O 1s and Zn 2p) from its own site in the perfect crystal, or for one of the defect's own atoms from its reference", "rows": ["O1 -0.021 -0.006 2.098 -1.23 -1.90", "O2 1.799 1.027 -0.479 -1.26 -2.09", "O3 -1.855 1.102 -0.370 -1.27 -2.12", "O4 0.037 -2.164 -0.386 -1.27 -2.11", "O5 0.066 0.035 -2.698 -1.29 -1.53", "Zn6 -1.645 0.932 -2.346 +1.34 -1.31", "Ga7 1.653 0.950 -2.352 +1.93 -1.42", "Zn8 -0.007 -1.899 -2.362 +1.34 -1.34", "Zn9 1.623 2.815 0.082 +1.31 -1.12", "Zn10 3.256 -0.026 0.082 +1.31 -1.11", "Zn11 -1.663 -2.838 0.071 +1.32 -1.13", "Zn12 -3.303 -0.025 0.076 +1.32 -1.14", "Ga13 -1.666 2.859 -0.006 +1.91 -1.20", "Ga14 1.644 -2.876 0.001 +1.91 -1.19", "In15 1.611 0.936 3.041 +1.92 -0.95", "In16 -0.010 -1.871 3.038 +1.92 -0.98"]}, "primitive_cell_Å": ["6.6346 0.0248 0.0275", "-1.6479 2.8543 0.0000", "1.6985 0.9806 8.6074"], "supercell_matrix": [[-2, -3, 1], [0, 3, -1], [-1, -3, -1]], "nearest_image_Å": 13.2}, "run_times": ["r²SCAN relaxation in VASP, with core levels and a triplet's single point (167 atoms): 2,181 s on 16 vCPUs (AMD EPYC).", "r²SCAN relaxation of the perfect cell in VASP, with core levels (168 atoms): 1,183 s on 16 vCPUs (AMD EPYC).", "r²SCAN single point in VASP, and its Bader charges in critic2, 2 runs (167 to 168 atoms): 760 to 815 s each on 16 vCPUs (AMD EPYC).", "r²SCAN single points without a core hole and with each, in VASP, from a semilocal warm-up, 4 runs (167 to 168 atoms): 829 to 2,516 s each on 16 vCPUs (AMD EPYC, Intel Xeon).", "HSE06 single point without a core hole, in VASP, from a semilocal warm-up, 2 runs (167 to 168 atoms): 3,725 to 3,777 s each on 16 vCPUs (AMD EPYC).", "HSE06 single point with a core hole, in VASP, from a semilocal warm-up, 9 runs (167 to 168 atoms): 2,747 to 4,821 s each on 16 vCPUs (AMD EPYC, Intel Xeon).", "PBEsol single points without a core hole and with each, in VASP, from a semilocal warm-up, 4 runs (167 to 168 atoms): 487 to 3,202 s each on 16 vCPUs (AMD EPYC).", "PBEsol single point without a core hole, in VASP, from a semilocal warm-up (168 atoms): 293 s on 16 vCPUs (AMD EPYC)."]}